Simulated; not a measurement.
{"material": "amorphous Ta₂Zr₂O₉ on 4H-SiC", "family": "amorphous insulators on GaN and silicon carbide", "design": {"channel": "4H-SiC", "host": "Zr", "guest": "Ta", "share": 0.5, "nitrogen": 0}, "what": "one cell of amorphous Ta₂Zr₂O₉", "formula": "Ta16Zr16O72", "method": "Quenched from the melt with the learned potential PET-MAD, which also gave the vibrations, and relaxed with its cell in r²SCAN (our DFT code). The gap with vibrations is from one snapshot, so its difference from the gap at rest is noisy. A gap is at Γ. It passes over one filled level for every 20 anions, and up to as many empty ones that are spread over fewer than ten atoms. The optical permittivity is from r²SCAN in VASP.", "check_against_measurements": {"summary": "Barriers for holes were compared with 18 photoemission values from three groups, mostly of simple oxides on GaN. A change of insulator within one group's values was 0.63 eV off, against 1.03 eV for predicting no change, but among the metal oxides alone it was hardly better than predicting no change. Barriers for electrons failed the same check (1.6 eV off, no better than no change), and oxynitrides, the interface's own dipole and the other properties are unchecked.", "properties": {"barrier for holes": {"bar": "missed, with an error in a change of 0.63 eV, where 0.5 was allowed and predicting no change gives 1.03", "least_change_taken_as_resolved": "0.65 eV"}}, "failed": {"barrier for electrons": "an error in a change of 1.63 eV, against a bar of 0.50 and 1.60 for predicting no change"}}, "known_limit": "Against 12 measured cases on GaN and SiC, ten of this method's conduction edges were within about 0.8 eV, as often high as low. MgO's was about 3 eV too low, and that of an oxide of Al and Ti 1.5 eV too high. So a change in the barrier for electrons between insulators was no better than predicting none.", "caveats": ["By our own rule, a cell is partly crystallised if its cations' strongest Bragg peak is over half a perfect crystal's. Glassy ones have 0.15 to 0.4 of it, and some lie between.", "The hybrid's gaps of these glasses can miss those of real films by about 2 eV either way. Silica's is 9.9 eV against a measured 8.9 (Afanas'ev and Stesmans, 2000), and MgO's barriers on GaN are 2.3 eV for holes and 0.1 for electrons, against a measured 1.2 and 2.8 (Supardan and colleagues, 2019)."], "quench_ps": 14.4, "partly_crystallised": false, "density_g_cm3": 6.175, "optical_permittivity_zz": 4.126, "gap_ev": {"r2scan": 4.188, "hse06": 5.261, "dielectric_dependent_pbe0": 5.958, "dielectric_dependent_pbe0_with_vibrations": 5.591}, "cations": {"Ta": {"anions_around": 5.375, "median_bond_angstrom": 1.951}, "Zr": {"anions_around": 6.125, "median_bond_angstrom": 2.119}}, "largest_force_left_ev_angstrom": 0.044, "structure_from_learned_potential": {"lattice_angstrom": [[11.422, 0.0, 0.0], [0.0, 11.422, 0.0], [0.0, 0.0, 11.422]], "sites_fractional": [["O", 0.4274, 0.3674, 0.1486], ["O", 0.8324, 0.1582, 0.3963], ["O", 0.572, 0.509, 0.4053], ["O", 0.0389, 0.1531, 0.9856], ["O", 0.6141, 0.3768, 0.9586], ["O", 0.4132, 0.2925, 0.8237], ["O", 0.337, 0.2802, 0.3508], ["O", 0.3322, 0.5999, 0.6179], ["Zr", 0.1857, 0.8195, 0.8484], ["O", 0.2262, 0.2939, 0.5625], ["Zr", 0.2898, 0.2143, 0.7298], ["O", 0.7793, 0.9552, 0.0291], ["O", 0.1763, 0.3664, 0.9752], ["Zr", 0.3918, 0.0108, 0.9572], ["Zr", 0.9259, 0.8572, 0.9752], ["O", 0.719, 0.8305, 0.4795], ["Ta", 0.2024, 0.4884, 0.8756], ["O", 0.2297, 0.4118, 0.7338], ["O", 0.7742, 0.5098, 0.887], ["O", 0.0957, 0.9335, 0.9477], ["Ta", 0.9641, 0.2584, 0.3976], ["Ta", 0.3627, 0.7628, 0.585], ["Zr", 0.3799, 0.6675, 0.0151], ["O", 0.9573, 0.284, 0.5587], ["O", 0.7911, 0.6118, 0.4445], ["O", 0.2357, 0.8061, 0.2559], ["Ta", 0.6515, 0.9123, 0.1442], ["O", 0.9732, 0.251, 0.2216], ["O", 0.5128, 0.0284, 0.7992], ["O", 0.7993, 0.7395, 0.7078], ["Ta", 0.0692, 0.2752, 0.0846], ["O", 0.1752, 0.0308, 0.5144], ["O", 0.9293, 0.9729, 0.5757], ["O", 0.8145, 0.7253, 0.941], ["O", 0.0166, 0.7448, 0.8525], ["O", 0.6655, 0.3513, 0.6935], ["Ta", 0.2705, 0.1628, 0.4543], ["O", 0.2777, 0.5019, 0.391], ["O", 0.3736, 0.4936, 0.9367], ["Ta", 0.459, 0.3464, 0.9723], ["O", 0.5603, 0.2064, 0.2568], ["O", 0.3223, 0.8256, 0.7293], ["O", 0.8511, 0.5783, 0.1439], ["Zr", 0.263, 0.4361, 0.2279], ["Zr", 0.0516, 0.0653, 0.8313], ["Ta", 0.2669, 0.4649, 0.546], ["Ta", 0.9417, 0.5924, 0.4912], ["O", 0.2056, 0.7864, 0.516], ["O", 0.3757, 0.1308, 0.5973], ["O", 0.5446, 0.6787, 0.9786], ["Zr", 0.3774, 0.8769, 0.3316], ["O", 0.3913, 0.9208, 0.5099], ["Zr", 0.5941, 0.3998, 0.2625], ["Zr", 0.5152, 0.9833, 0.6284], ["O", 0.8965, 0.3203, 0.794], ["O", 0.3338, 0.0261, 0.1182], ["O", 0.1076, 0.9224, 0.7149], ["O", 0.315, 0.585, 0.1525], ["O", 0.9379, 0.376, 0.0427], ["O", 0.3507, 0.06, 0.3418], ["O", 0.2257, 0.6516, 0.9068], ["O", 0.9952, 0.8096, 0.1342], ["Zr", 0.6148, 0.6811, 0.4812], ["Ta", 0.9084, 0.4408, 0.1953], ["O", 0.604, 0.5305, 0.1582], ["O", 0.7616, 0.3658, 0.2305], ["O", 0.1022, 0.4987, 0.5565], ["O", 0.6985, 0.0145, 0.2646], ["O", 0.0922, 0.4455, 0.1899], ["Ta", 0.5853, 0.4173, 0.5557], ["O", 0.0448, 0.5107, 0.8271], ["O", 0.8891, 0.9883, 0.8412], ["O", 0.2209, 0.2541, 0.1609], ["O", 0.3309, 0.8386, 0.9669], ["O", 0.5997, 0.0664, 0.4936], ["O", 0.7171, 0.1858, 0.8833], ["O", 0.4466, 0.1851, 0.0195], ["Zr", 0.0293, 0.3743, 0.6857], ["O", 0.903, 0.5226, 0.6453], ["O", 0.2636, 0.0759, 0.8424], ["Ta", 0.0747, 0.7835, 0.2724], ["O", 0.4298, 0.3911, 0.5772], ["Zr", 0.3813, 0.1756, 0.1953], ["O", 0.1154, 0.1984, 0.39], ["O", 0.9424, 0.4274, 0.375], ["O", 0.5307, 0.7955, 0.6224], ["O", 0.031, 0.6453, 0.3478], ["O", 0.9662, 0.7476, 0.5529], ["Zr", 0.699, 0.6198, 0.0413], ["Ta", 0.7439, 0.3466, 0.836], ["Zr", 0.6951, 0.0196, 0.873], ["Ta", 0.0837, 0.9015, 0.546], ["O", 0.0328, 0.8986, 0.3745], ["Ta", 0.8066, 0.8675, 0.6091], ["O", 0.7065, 0.7635, 0.1545], ["O", 0.4492, 0.7272, 0.4204], ["O", 0.5675, 0.9667, 0.0044], ["O", 0.6131, 0.5692, 0.6137], ["O", 0.1055, 0.2132, 0.745], ["Ta", 0.669, 0.143, 0.3716], ["O", 0.6993, 0.9667, 0.6926], ["Zr", 0.8916, 0.6241, 0.805], ["O", 0.6449, 0.3029, 0.4428], ["O", 0.5039, 0.8752, 0.2187]]}, "structure_after_r2scan": {"lattice_angstrom": [[11.249, -0.039, -0.118], [-0.039, 11.456, -0.072], [-0.118, -0.072, 11.493]], "sites_fractional": [["O", 0.4286, 0.3704, 0.1533], ["O", 0.8338, 0.1519, 0.3882], ["O", 0.5659, 0.505, 0.41], ["O", 0.0363, 0.1536, 0.9816], ["O", 0.6196, 0.3785, 0.9674], ["O", 0.4135, 0.2947, 0.8301], ["O", 0.3376, 0.2787, 0.3522], ["O", 0.3359, 0.5999, 0.6146], ["Zr", 0.1878, 0.8201, 0.8456], ["O", 0.2251, 0.2921, 0.5621], ["Zr", 0.292, 0.216, 0.7287], ["O", 0.7803, 0.9533, 0.0297], ["O", 0.1704, 0.3713, 0.9748], ["Zr", 0.3916, 0.0148, 0.9584], ["Zr", 0.9288, 0.858, 0.975], ["O", 0.7171, 0.828, 0.4809], ["Ta", 0.2061, 0.4897, 0.8755], ["O", 0.2324, 0.4124, 0.7341], ["O", 0.7751, 0.5096, 0.8868], ["O", 0.0991, 0.9352, 0.9451], ["Ta", 0.9643, 0.2572, 0.393], ["Ta", 0.3589, 0.7629, 0.5821], ["Zr", 0.3829, 0.675, 0.0215], ["O", 0.9573, 0.283, 0.5537], ["O", 0.7873, 0.6089, 0.4415], ["O", 0.2343, 0.8066, 0.2592], ["Ta", 0.6502, 0.9069, 0.1405], ["O", 0.9749, 0.2517, 0.2183], ["O", 0.5126, 0.0308, 0.7984], ["O", 0.7965, 0.7402, 0.7097], ["Ta", 0.0655, 0.2771, 0.0799], ["O", 0.1747, 0.033, 0.5168], ["O", 0.9261, 0.9764, 0.5779], ["O", 0.8176, 0.7226, 0.9424], ["O", 0.0186, 0.7449, 0.8521], ["O", 0.6621, 0.3481, 0.7013], ["Ta", 0.2739, 0.1614, 0.4532], ["O", 0.2778, 0.4995, 0.3922], ["O", 0.3767, 0.4948, 0.9457], ["Ta", 0.4617, 0.3483, 0.9788], ["O", 0.56, 0.2098, 0.2583], ["O", 0.3232, 0.8282, 0.725], ["O", 0.8542, 0.5791, 0.1464], ["Zr", 0.2645, 0.4404, 0.2271], ["Zr", 0.0532, 0.0651, 0.8281], ["Ta", 0.2684, 0.4627, 0.5457], ["Ta", 0.9404, 0.5933, 0.4911], ["O", 0.1983, 0.7854, 0.5167], ["O", 0.3786, 0.1317, 0.5974], ["O", 0.5477, 0.6821, 0.9793], ["Zr", 0.3827, 0.8746, 0.3265], ["O", 0.3908, 0.9189, 0.5061], ["Zr", 0.5942, 0.4039, 0.2647], ["Zr", 0.5147, 0.9833, 0.6284], ["O", 0.8977, 0.3227, 0.7902], ["O", 0.3329, 0.0272, 0.1179], ["O", 0.1066, 0.9224, 0.714], ["O", 0.3132, 0.5886, 0.1538], ["O", 0.9279, 0.374, 0.0417], ["O", 0.3541, 0.0588, 0.3407], ["O", 0.233, 0.6533, 0.9035], ["O", 0.9965, 0.8093, 0.1335], ["Zr", 0.612, 0.678, 0.4847], ["Ta", 0.9093, 0.4414, 0.1963], ["O", 0.6055, 0.5344, 0.1621], ["O", 0.7623, 0.3664, 0.233], ["O", 0.1027, 0.4987, 0.5571], ["O", 0.6833, 0.0088, 0.2663], ["O", 0.0913, 0.4483, 0.1876], ["Ta", 0.588, 0.414, 0.5599], ["O", 0.0467, 0.5133, 0.8238], ["O", 0.8884, 0.9854, 0.84], ["O", 0.2204, 0.2582, 0.158], ["O", 0.3331, 0.842, 0.9642], ["O", 0.5989, 0.0655, 0.4938], ["O", 0.7207, 0.1852, 0.8884], ["O", 0.4471, 0.1877, 0.0237], ["Zr", 0.03, 0.3736, 0.6823], ["O", 0.9017, 0.5243, 0.6418], ["O", 0.2631, 0.0784, 0.84], ["Ta", 0.071, 0.784, 0.2751], ["O", 0.4306, 0.3872, 0.582], ["Zr", 0.3799, 0.1767, 0.1969], ["O", 0.1159, 0.1947, 0.3872], ["O", 0.9459, 0.4268, 0.3747], ["O", 0.5305, 0.7932, 0.6204], ["O", 0.0279, 0.6463, 0.3491], ["O", 0.96, 0.7503, 0.553], ["Zr", 0.7022, 0.6171, 0.0413], ["Ta", 0.7467, 0.3444, 0.8416], ["Zr", 0.6952, 0.0192, 0.8734], ["Ta", 0.0805, 0.9053, 0.5453], ["O", 0.0268, 0.8997, 0.3749], ["Ta", 0.806, 0.8661, 0.6113], ["O", 0.7138, 0.7628, 0.1538], ["O", 0.4462, 0.7255, 0.4173], ["O", 0.5667, 0.9668, 0.002], ["O", 0.6175, 0.566, 0.6159], ["O", 0.106, 0.214, 0.744], ["Ta", 0.6666, 0.1422, 0.373], ["O", 0.6974, 0.9664, 0.6926], ["Zr", 0.891, 0.6243, 0.8046], ["O", 0.651, 0.3019, 0.4473], ["O", 0.4968, 0.8555, 0.2009]]}, "run_times": ["r²SCAN and HSE06 on the channel's crystal in our DFT code (8 atoms): 8 s on 16 vCPUs (Intel Xeon).", "melt, quench and vibrations of the glass with PET-MAD, 6 runs (104 atoms): 978 to 2,252 s each on 4 vCPUs (AMD EPYC, Intel Xeon).", "r²SCAN relaxation of the glass in our DFT code, 6 runs (104 atoms): 138 to 628 s each on 16 vCPUs (AMD EPYC, Intel Xeon).", "levels of the glass in our DFT code, once with HSE06 and twice with dielectric-dependent PBE0, 6 runs (104 atoms): 210 to 450 s each on 16 vCPUs (AMD EPYC).", "melt and quench of the insulator on the channel with PET-MAD, 10 runs (271 atoms): 586 to 1,545 s each on 16 vCPUs (AMD EPYC, Intel Xeon).", "r²SCAN relaxation of the stack in our DFT code, 10 runs (367 atoms): 159 to 639 s each on 16 vCPUs (AMD EPYC, Intel Xeon)."]}